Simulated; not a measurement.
{"material": "amorphous Ge₃₈As₂₁Se₄₁", "nominal_atomic_percent": {"As": 21.0, "Ge": 38.0, "Se": 41.0}, "how_its_cells_were_made": "A learned potential (a NEP) cooled 6 melts of about 100 atoms (starting temperature 1200 K) at 0.7 K/ps, under 0.3 GPa, and another, PET-MAD, annealed them. VASP, in r²SCAN+rVV10 without spin, then relaxed each glass's atoms and volume at 0 K. The melts were cooled under a load, which was chosen to bring six trial glasses near their measured densities. So fast a quench leaves more disorder than a real glass has, and the composition may really crystallise or unmix.", "cell": "Number 5 of 6. One cell's values scatter about the glass's.", "atoms_in_the_cell": {"As": 20, "Ge": 37, "Se": 40}, "structure": {"method": "A learned potential's quench, last relaxed in r²SCAN+rVV10 by our DFT code.", "cubic_cell_side_angstrom": 13.641, "positions_angstrom": {"As": [[11.33, 9.87, 0.81], [7.91, 3.36, 3.69], [7.16, 4.64, 11.25], [8.98, 7.03, 1.72], [13.5, 10.88, 1.15], [4.97, 1.27, 2.4], [0.22, 8.42, 11.39], [6.84, 8.98, 4.48], [1.01, 6.14, 11.26], [5.72, 1.38, 10.19], [7.27, 3.12, 9.29], [6.86, 10.38, 1.96], [0.04, 6.89, 1.52], [5.49, 4.49, 1.31], [0.89, 12.05, 12.79], [5.44, 3.51, 3.57], [3.15, 8.61, 0.56], [5.53, 1.99, 0.07], [6.22, 5.51, 6.69], [3.17, 2.16, 13.09]], "Ge": [[6.78, 8.04, 1.21], [3.07, 7.22, 10.11], [8.07, 4.73, 1.66], [6.51, 12.75, 4.68], [4.92, 0.91, 7.9], [10.63, 0.08, 13.02], [6.79, 9.89, 11.44], [9.25, 1.85, 10.12], [3.41, 13.21, 5.04], [10.9, 11.27, 12.49], [7.19, 7.2, 8.18], [9.76, 10.82, 9.02], [3.88, 2.91, 10.82], [4.33, 10.38, 2.04], [2.42, 3.26, 8.83], [12.47, 1.58, 11.92], [13.49, 0.72, 9.66], [4.8, 12.59, 12.48], [0.11, 2.72, 3.11], [7.17, 10.36, 6.61], [8.64, 7.37, 4.12], [11.53, 6.3, 6.21], [2.96, 4.34, 0.67], [12.75, 9.02, 9.16], [0.86, 6.65, 7.41], [2.12, 9.92, 12.37], [1.28, 8.93, 2.18], [8.51, 13.36, 7.32], [1.56, 9.3, 4.74], [2.1, 11.82, 8.92], [11.38, 4.38, 0.51], [12.64, 12.84, 2.4], [8.14, 5.23, 5.23], [1.88, 6.44, 13.53], [5.24, 7.62, 5.77], [12.44, 7.97, 13.39], [0.81, 13.53, 5.42]], "Se": [[2.2, 3.94, 2.95], [12.35, 6.49, 8.59], [8.32, 6.45, 10.12], [0.13, 3.1, 8.92], [11.02, 3.21, 10.76], [9.6, 9.67, 11.22], [12.85, 11.49, 11.08], [8.53, 0.37, 11.86], [10.9, 8.01, 4.68], [4.08, 12.35, 7.37], [11.69, 3.99, 2.91], [0.73, 0.74, 1.92], [10.45, 13.55, 1.82], [3.03, 7.24, 4.97], [2.9, 5.57, 8.14], [4.76, 5.15, 11.17], [6.81, 1.2, 6.36], [6.22, 7.82, 12.59], [3.57, 10.79, 4.42], [6.99, 11.49, 13.36], [7.54, 12.06, 9.05], [5.22, 8.6, 8.06], [0.14, 12.73, 7.58], [5.16, 6.79, 2.4], [9.24, 3.35, 0.09], [0.09, 5.82, 5.34], [13.34, 3.37, 13.36], [13.58, 2.17, 5.41], [4.0, 10.55, 11.02], [10.94, 6.29, 12.68], [3.44, 12.33, 0.9], [1.47, 8.84, 8.17], [10.34, 0.9, 8.18], [8.97, 8.78, 7.59], [2.15, 0.13, 10.46], [12.64, 12.12, 4.62], [7.12, 0.22, 2.61], [3.41, 2.37, 6.83], [9.99, 4.56, 6.58], [8.94, 12.01, 5.38]]}}, "density": {"method": "The volume that VASP's r²SCAN+rVV10 gave after the learned potential's quench.", "known_error": "It was about 4% under the measured density in 32 chalcogenide glasses and films.", "g_per_cm3": 4.8}, "thermal_conductivity": {"method": "Calculated by the harmonic theory of Allen and Feldman, in r²SCAN+rVV10 without spin, by our plane-wave PAW DFT code. That relaxed the cell's atoms again at its volume, to 0.003 eV/Å, and found its force constants by perturbation theory, at 300 eV and Γ. They were interpolated to 4×4×4 wavevectors. The long-ranged forces of the Born charges are left out in this cell, and the levels there are smeared by 0.05 eV. A mode's diffusivity sums its couplings to the others by the heat flux, and we gave that sum's delta function a Gaussian's standard deviation of 0.45 meV, which is four spacings of the lower half of the modes. The modes have Bose–Einstein statistics, and the structure is frozen at every temperature. Anharmonicity, the long free paths of sound waves, any electrons' heat and a film's interfaces are left out.", "known_error": "It usually reads low, and it failed its check on changes. For about 35 chalcogenide glasses and films at room temperature, it gave a median of about 0.75 of the measured value, and 0.6 to 1.15 for eight in ten. Most bulk selenides read about 0.7, as did Ge₂Sb₂Te₅, the best-measured film, while one laboratory's films and two Te-rich glasses mostly read high. It followed the changes among bulk Ge–Ga–Se glasses, but among like tellurides it did worse than assuming none. Other temperatures are unchecked, and many such glasses soften or crystallise below 600 K.", "at_300_k_w_per_m_k": 0.181, "along_x_y_and_z_at_300_k_w_per_m_k": [0.169, 0.18, 0.192], "by_temperature_w_per_m_k": {"100 K": 0.16, "150 K": 0.172, "200 K": 0.177, "250 K": 0.179, "300 K": 0.181, "400 K": 0.182, "500 K": 0.183, "600 K": 0.183}, "notes_on_the_results": {"cautions": ["Its response to a field was very uneven, or off by over 10% by the program's estimate, so it was run again without the field."]}}, "run_times": ["r²SCAN+rVV10 relaxation, perturbation theory with a field and Allen–Feldman sums in our DFT code (97 atoms): 816 s on 16 vCPUs (AMD EPYC).", "r²SCAN+rVV10 relaxation, perturbation theory and Allen–Feldman sums in our DFT code (97 atoms): 708 s on 16 vCPUs (AMD EPYC)."]}